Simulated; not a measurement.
{"film": "amorphous InGaZnO₄ (cooled at 270 K/ps)", "defect": "an oxygen vacancy", "series": "Oxygen vacancies in amorphous InGaZnO₄ (cooled at 270 K/ps), from site to site", "method": "Plane-wave PAW DFT in our DFT code, at the one k-point (¼, ¼, ¼) and at the film's own fixed lattice. r²SCAN found the structures, with the middle of a smooth cutoff at 330 eV in the searches and then at 540 eV. HSE06, DD-PBE0 and HISS are single points at those structures, at 510 eV. DD-PBE0 has 1/ε∞ = 0.279 of exact exchange, by the film's calculated ε∞, and HISS is a double range-separated hybrid. An even number of electrons was relaxed without spin, and then tested for a lower magnetic state in r²SCAN, but in the hybrids only at saddles with a narrow gap. \"HSE06, relaxed\" is no single point, but has each structure converged again in HSE06. At each charge DFT relaxed starting structures about the site, and for a full shell that stayed there a learned potential proposed more. The lowest form at the site was taken, which needn't be the lowest in the cell. Where hops were searched, it then settled, step by step, into any lower minimum that it reaches with its electrons kept, either over less than 0.2 eV or, if that minimum is no hop away, by a way no higher than its lowest hop. Values are for the settled form unless they say otherwise. A vacancy lies at that O site of the perfect film which is left over when all O are matched to those by the least movement, so it can move while trapped electrons stay on some of the same metals. An ionised one often settles at another site, and its main level then includes that move. Annealing, which wasn't done, would let an ionised one find lower sites and the glass close up further about it, and so raise its levels. A formation energy has the Fermi level at the conduction edge, counts O from ½O₂ and H from ½H₂ at rest, and has Kumagai and Oba's correction for a charge's images. A level (q/q′) is the Fermi level at which those charges tie. Levels are counted from the same method's conduction edge in the perfect cell, with its atoms at rest, so a negative one is in the gap and a positive one in the band. That edge is at Γ, from a 2×2×2 mesh. Electrons that spread over more than a quarter of the atoms are the band's, and give no value. Atoms' shares and charges, lengths and harmonic wavenumbers are r²SCAN's. A free energy adds the ideal gas and three modes for each atom that comes or goes, and no other change in the film's vibrations or edges. To see whether the glass itself had relaxed, each full shell's form was undone, with any missing O put back in the best of up to 25 holes. A form one hop away wasn't, and may include such a gain. It's the end of one of the lowest few hops, and others may end lower. In, Ga and Zn count as bonded to O within 2.65, 2.35 and 2.5 Å, and to H within 2.45, 2.2 and 2.25. A bond to O is broken or made if it passes that by 0.15 Å on both sides. Coordinates are in Å from the O, the vacant site, the H or the middle of two H.", "film's_making": "The film is modelled by 8 cubic, periodic and stoichiometric cells of 168 atoms, with no surface and no hydrogen of their own. A learned potential cooled each from a melt, at 270 K/ps from 1,900 to 700 K, at no pressure. r²SCAN relaxed the cells to zero pressure, though a cube keeps a shear stress of about 1 GPa, and aged them: it put a vacancy (neutral, and +2) or a proton at each O, or a hydride beside each metal atom, relaxed, undid that and relaxed again, and kept any form that was over 0.04 eV lower with no O–O or metal–metal bond. A wider search can still find lower ones. A sputtered or ALD film isn't made so, and its structure may differ.", "known_errors": "At 34 sites r²SCAN's search was repeated with twice the effort and another seed. Of their 60 forms, 49 kept their energy within 0.05 eV. Seven came out lower, by up to 0.4 eV (about 30% of r²SCAN's gap), and four higher, by up to 0.75. Forms in five compositions were relaxed again in cells eight times as large, in r²SCAN at the lower cutoff and with no new search. Some bare vacancies then gave their electrons to the band, and fell by 0.4 to 1.5 eV (30% of r²SCAN's gap or more), so the small cell can hold forms that a film wouldn't. They were all three neutral ones whose filled level lay within 0.3 eV of the conduction edge, three of 13 from there to 0.7, and seven of nine at +1 within 0.6, but none of 13 deeper forms. With electrons kept at the defect, 39 levels moved by 0.05 eV (root mean square; 4% of that gap), and 81 formation energies by 0.06, but 20 others, in which more than five atoms move over 0.5 Å, by 0.18 (15%). At the same structures, 16 r²SCAN levels differed in VASP by 0.04 eV, and 40 formation energies by 0.07 (root mean squares; 3 and 5% of the gap). From each method's conduction edge, 29 levels lay on average 0.57 eV higher in r²SCAN than in the RPA with G₀W₀'s edge, and 0.40 higher in HSE06 (19 and 14% of G₀W₀'s gap). DD-PBE0's and HISS's differed from the RPA's by 2 and 5% of it (root mean squares), though their gaps are 17% wider. Where the ionised vacancy barely stays at its site, how far it settles depends on the search. ", "lab_check": "We found no measured thermodynamic level or formation energy of this defect in an amorphous film, so those and their trends with composition are unchecked. In crystalline ZnO, each method makes the vacancy deep, with no stable +1 charge, as is observed. Its filled level's depth there was 32% (1.0 eV) less than its absorption peak's energy in HSE06, which misses our bar of 0.8 eV, and 9 to 11% less in DD-PBE0 and HISS. With no bar set, 53 neutral vacancies' filled levels in amorphous InGaZnO₄ were compared with the mean optical depths of states in two sorts of transistor, which were put down to vacancies only by comparison with DFT. On average HSE06's were 17 and 31% too shallow, DD-PBE0's 36 and 13% too deep, and HISS's within 15%. HSE06's gap of amorphous InGaZnO₄ is 21% under measured ones, and DD-PBE0's and HISS's are 8 to 9% over.", "cell": {"atoms": "In24 Ga24 Zn24 O96", "side_Å": 12.9, "film's_density_g/cm³": 5.75}, "site": "cell 7, site 154 (InGaZn), an O that was chosen at random, apart from its cell's others", "that_O_in_the_perfect_film": {"its_metals_(and_how_many_O_each_has)": "Ga at 1.86 Å (4 O), Zn at 2.06 Å (5 O), In at 2.22 Å (6 O)", "Bader_charge_e": -1.32, "electron's_potential_energy_over_the_mean_at_O_eV": 0.38, "atoms_within_3.5_Å_xyz": "O 0.00 0.00 0.00; Ga 0.25 1.13 1.45; Zn -2.03 -0.06 -0.34; In 1.57 -0.35 -1.53; Zn -0.49 2.37 -1.50; O -0.33 2.78 0.70; O -1.04 0.50 2.66; O -2.24 -1.62 1.04; O 0.91 1.51 -2.46; O 0.24 -2.17 -2.18; In -0.70 -1.59 2.57; O 1.87 1.23 2.22; O -2.31 1.89 -1.16; O 2.57 -1.93 -0.58; O -2.47 -0.90 -2.04; O 3.02 1.11 -0.90; Zn 2.61 -1.89 1.31"}, "cell's_gap_eV": {"r²SCAN": 1.48, "HSE06": 2.6, "DD-PBE0": 3.58, "HISS": 3.5, "HSE06, relaxed": 2.66}, "calculated_static_permittivity_in_the_correction": 12.3, "charges": [{"charge": "+2", "starting_structures": "28, of which 3 went to another place or bonding", "film's_change": {"furthest_move": "Ga by 1.07 Å", "move_over_0.5_Å": "1 Ga, 3 Zn and 2 O", "bonds_broken": "1 In–O and 3 Zn–O", "bonds_made": "2 In–O, 1 Ga–O and 3 Zn–O"}, "atoms_within_3.5_Å_xyz": "O 1.59 0.77 1.63; In 1.83 -0.39 -1.83; Zn -2.65 -0.06 -0.48; Zn 2.23 -1.08 1.34; O -2.24 -1.53 0.97; Ga 0.17 1.56 2.42; O 0.28 -2.07 -2.09; O 0.83 1.31 -2.63; O -0.43 2.79 1.18; O 2.47 -1.82 -0.41; O -1.18 0.41 2.86; In -0.75 -1.62 2.58; O -2.34 1.86 -1.23; Zn -0.78 2.20 -2.30; O 3.07 1.10 -1.02; O -2.53 -0.95 -2.11", "formation_energy_eV": {"r²SCAN": 2.72, "HSE06": 2.84, "DD-PBE0": 3.68, "HISS": 3.69, "HSE06, relaxed": 2.9}, "of_which_the_images'_correction_in_r²SCAN_eV": 0.46, "a_lower_form_one_hop_away": {"hop": "the vacancy moves", "barrier_in_r²SCAN_eV": 0.49, "formation_energy_eV": {"r²SCAN": 2.55, "HSE06": 2.86, "DD-PBE0": 3.74, "HISS": 3.94, "HSE06, relaxed": 2.89}}}, {"charge": "+1", "starting_structures": "5, of which 5 gave electrons to the conduction band", "no_form": "r²SCAN found none here, and the hybrids weren't tried."}, {"charge": "0", "starting_structures": "38, of which 8 gave electrons to the conduction band", "trapped_electrons": {"of_the_highest_filled_level": "Ga with 3 O has 29% (and gains 0.88 e), In with 5 O has 5% (and gains 0.13 e)", "closest_of_those_metals": "Ga–In at 3.51 Å, against 3.58 in the perfect film"}, "film's_change": {"furthest_move": "Zn by 0.47 Å"}, "atoms_within_3.5_Å_xyz": "Ga 0.30 0.93 1.27; In 1.74 -0.36 -1.66; Zn -2.50 -0.05 -0.40; O -0.28 2.71 0.63; Zn -0.53 2.36 -1.46; O -1.12 0.57 2.60; O 0.80 1.39 -2.42; O -2.28 -1.55 0.98; In -0.69 -1.51 2.54; O 0.25 -2.13 -2.15; O 1.85 1.24 2.22; O -2.35 1.82 -1.15; O 2.59 -1.93 -0.60; O -2.53 -0.94 -2.09; O 3.08 1.14 -0.94; Zn 2.59 -1.88 1.30", "trapped_electrons'_Kohn–Sham_level_eV": {"r²SCAN": -0.29, "HSE06": -0.72, "DD-PBE0": -1.52, "HISS": -1.05, "HSE06, relaxed": -0.85}, "formation_energy_eV": {"r²SCAN": 4.07, "HSE06": 3.94, "DD-PBE0": 4.02, "HISS": 4.41, "HSE06, relaxed": 3.93}}], "level_(+2/0)_from_the_conduction_edge_eV": {"r²SCAN": 0.68, "HSE06": 0.55, "DD-PBE0": 0.17, "HISS": 0.36, "HSE06, relaxed": 0.51}, "that_level_with_the_lower_forms_one_hop_away_eV": {"r²SCAN": 0.76, "HSE06": 0.54, "DD-PBE0": 0.14, "HISS": 0.23, "HSE06, relaxed": 0.52}, "stable_charge_at_the_conduction_edge,_before_any_hop": {"r²SCAN": "+2", "HSE06": "+2", "DD-PBE0": "+2", "HISS": "+2", "HSE06, relaxed": "+2"}, "those_methods_agree_on_it": true, "notes": ["At charge +2, the film doesn't go back once the defect is undone, but in r²SCAN stays 0.10 eV over where it began.", "At charge 0, in r²SCAN, the highest filled level lies over the conduction edge or within 0.3 eV of it, so in a larger cell the band may take its electrons.", "At charge 0, r²SCAN's search found a way under 0.2 eV high on which it gives electrons to the conduction band."], "note_on_the_runs": "A run of rough relaxations has up to four, with the time of all and the steps of the longest.", "run_times": ["rough r²SCAN relaxations of a search, in our DFT code, 29 runs (167 to 168 atoms): 44 to 523 s each on 8 vCPUs (AMD EPYC, Intel Xeon).", "relaxations with a learned potential, and not DFT, 2 runs (167 atoms): 6 to 10 s each on one shared H100.", "r²SCAN relaxation and single point, in our DFT code, 3 runs (167 to 168 atoms): 179 to 246 s each on 8 vCPUs (AMD EPYC).", "single points in HSE06, DD-PBE0, HISS, with the search for lower states, in our DFT code, 3 runs (167 to 168 atoms): 37 to 50 s each on one H200.", "HSE06 relaxation and single point, in our DFT code, 3 runs (167 to 168 atoms): 21 to 24 s each on one H200.", "rough r²SCAN relaxations of a search, in our DFT code, 2 runs (167 atoms): 448 to 821 s each on 4 vCPUs (Intel Xeon).", "the molecule O₂ in each method, in our DFT code (2 atoms): 69 s on one H200.", "r²SCAN force constants by finite differences, in our DFT code (168 atoms): 206 s on 8 vCPUs (AMD EPYC).", "r²SCAN relaxation and single point, in our DFT code (168 atoms): 13 s on one H200.", "single points in r²SCAN, HSE06, DD-PBE0, HISS, with the search for lower states, in our DFT code (168 atoms): 123 s on one H200.", "single points in HSE06, with the search for lower states, in our DFT code (168 atoms): 37 s on one H200."]}